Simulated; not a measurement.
{"formula": "CaZnSn", "space_group": "Pnma", "property": "orbital make-up of the electronic states", "method": {"name": "r²SCAN, with Löwdin's projections of the states", "program": "our DFT code", "known_error": "In our tests on 61 crystals, our DFT code and VASP agreed within 0.05 eV on a centre and 1 point on a share nine times in ten, but another choice of orbitals often changes a share by 10 to 60% of itself, and typically moves a centre by 0.1 eV, or by 0.3 for an early metal's d and 0.7 for a metal's p."}, "notes": ["Our DFT code projects the states on free atoms' orbitals, made orthogonal by Löwdin's method, and our own script averages over energy, so counts and shares are approximate.", "A shell's centre is the mean energy of the middle 80% of its filled states, over all its element's atoms, and its marks are the means around their 10% and 90% points. Its count includes its share of the bonds, so a formally empty shell has one too.", "In our tests against measurement (in arXiv:1505.05245 and arXiv:2007.11150), r²SCAN put the d states of Zn and Cd 1.6 to 3.2 eV too high.", "Energies are from the Fermi level, and states are counted down to −17 eV. A shell may have gaps between its marks, so its centre is a mean and needn't be a level. Weight in a distant band can pull a mark far out, and the centre too.", "Densities of states are of both spins, and are converged to about 5%, except beside narrow peaks and in dips. Those at the Fermi level are averaged over about 0.1 eV, so beside a steep edge they take in its tail.", "The rest of the states lies in shells that aren't named, such as most elements' outer s, or in no orbital, as between the atoms. Most metals' empty p shells aren't projected on, so their neighbours' counts and shares take in part of that weight.", "The empty d shell of Ca is projected on for the shares, and not for the counts.", "The d shell of Ca is wide enough to take in part of the neighbours' states, so its weight at the Fermi level can be too high.", "These states are calculated without spin–orbit coupling, which would split Sn 5p."], "caution": "The crystal's structure or ground state is in some doubt; see the notes after the results.", "structure": {"cell": {"a": 7.678, "b": 4.647, "c": 7.988}, "sites": [["Ca", "4c", 0.0017, 0.25, 0.2101], ["Zn", "4c", 0.3256, 0.25, 0.9166], ["Sn", "4c", 0.2142, 0.25, 0.5908]], "relaxed_in": "r²SCAN", "starting_structure": "a calculated one from the Open Quantum Materials Database"}, "values": {"filled_shells": {"Zn 3d": {"electrons_per_atom": 10.0, "centre_eV": -7.92, "lower_mark_eV": -8.2, "upper_mark_eV": -7.7}, "Sn 5s": {"electrons_per_atom": 1.7, "centre_eV": -7.87, "lower_mark_eV": -9.4, "upper_mark_eV": -4.0}, "Sn 5p": {"electrons_per_atom": 4.2, "centre_eV": -2.59, "lower_mark_eV": -5.5, "upper_mark_eV": -0.9}}, "states_at_the_fermi_level_per_eV_per_atom": 0.18, "mean_states_per_eV_per_atom_in_ranges_from_the_fermi_level": {"−1.5 to 0 eV": 0.31, "−0.3 to 0 eV": 0.13, "0 to 0.3 eV": 0.24, "0 to 1.5 eV": 0.42}, "shares_at_the_fermi_level_percent": {"Ca 3d": 35, "Sn 5p": 35, "Sn 5s": 2, "Zn 3d": 1, "the rest": 27}, "states_at_the_fermi_level_per_eV_per_atom_of_its_element": {"Ca 3d": 0.19, "Zn 3d": 0.005, "Sn 5s": 0.011, "Sn 5p": 0.19}}, "ground_state": {"method": "r²SCAN", "program": "our DFT code", "energy_above_hull_meV_per_atom": 23, "magnetic_order": "none"}, "notes_on_the_results": {"notes": ["Within 1.5 eV of the Fermi level the density of states, per eV and atom and averaged over about 0.1 eV, is highest (0.59) at +1.15 eV. Within 1.5 eV of the Fermi level it is lowest (0.13) at −0.20 eV.", "The remaining notes are on the crystal's structure and ground state.", "The crystal lies 23 meV per atom above another structure of this formula, a measured one (COD 1527393) in space group P6_3mc."]}, "run_times": {"this_property": ["Our DFT code, r²SCAN single point with density of states, 2 runs (12 atoms, 200 k-points, 1,134-point k-mesh for the density of states): 48 to 50 s each on 16 vCPUs (Intel Xeon).", "Of these, the runs added for the analysis of the shells (methods run: r²SCAN) used 13 vCPU-minutes.", "Of these, the runs added for the analysis of the Fermi level (methods run: r²SCAN) used 13 vCPU-minutes.", "A calculation may also rest on runs that weren't added for it."]}}